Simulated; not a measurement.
{"series": "H at the O vacancy of amorphous SiO₂ in a stack of amorphous HfO₂ on amorphous SiO₂, by its depth at interface 1, amorphous HfO₂ under amorphous SiO₂", "what_changes": "its depth, and with it the local bonds and strain, which differ from site to site", "about": "These values are gathered from the members' own records, and the series may have further members that aren't given here. A pair of members is compared in the methods that have both. The methods disagree on it if two put it in opposite orders, each by more than any stated margin, and it's otherwise too close to tell if one is within that margin. Signs are counted likewise. A percentage is null where the mean size is within the margin. Agreement between methods doesn't show that they're right.", "quantities": [{"quantity": "the binding energy against the free atoms or radicals, in eV, with the Fermi level at mid-gap in amorphous HfO₂", "methods_and_checks": ["Plane-wave PAW DFT, with waves that fade out about a cutoff of 510 eV and end at 561, the one k-point (¼, ¼, ¼) and 0.01 eV of Gaussian smearing. The meta-GGA r²SCAN and the screened hybrid HSE06 each relaxed all the atoms, at a fixed lattice. The learned potential PET-MAD proposed the forms. Each defect is in its lowest held charge, and a group such as OH is whole unless a note says otherwise. A layer's band edges are calculated apart, in the same functional on a k-mesh, and lined up by the potential at its inner atoms. They are the bulk material's, and lack a thin layer's confinement, though a monolayer's are those of the lone sheet. A crystal's have r²SCAN's shift from spin–orbit coupling, which nothing else has, and a glass's lie in the tails of its bands. Against 10 measured activation energies of H₂'s reaction with dangling bonds and of the H's loss, with zero-point terms, HSE06 was 0.35 eV off on average (16% of their size). That missed our marks, but beat predicting no change between like cases. The others' mean misses were: HISS 0.36 eV (17%), r²SCAN 0.39 eV (18%). At the Si and Ge of a channel, its barriers counted from H₂ in the gas were on average 0.33 eV too low (21%), and its energies to free an H atom 0.48 eV too high (18%). Some of the measured barriers count from H₂ dissolved in the oxide, which could move that first error by 0.1 eV (6%) either way. Those are all in Si, SiGe, SiC or SiO₂, and no other material's, passivant's or step's energy was checked. r²SCAN's anharmonic X–H stretches were on average 2.6% from 12 measured ones, some of them on free surfaces. That failed our check, as it did no better between like cases than predicting no change. Against 10 measured levels of dangling bonds at Si and SiC under SiO₂, HSE06 was 0.58 eV off on average (28% of the gap). That failed our check, as it did no better between like cases than predicting no change. On Si its +1/0 levels were on average 0.31 eV too low (28%), and its 0/−1 levels 0.13 eV too high (12%). On SiC those of a C adatom over a second-layer C, which may not be the measured centre, were 2.01 eV too high (62%). Against 46 measured levels of main-group defects in bulk crystals, placed in the middle of such stacks' channels, HSE06 gave a value for 43, and was 0.13 eV off on average (7% of the gap). That missed our marks, but beat predicting no change between like cases. Against 24 measured levels of transition metals placed likewise, HSE06 was 0.18 eV off on average (13% of the gap). That passed our check. Against 9 measured levels in insulators, which are less surely assigned, HSE06 gave a value for 7, and was 0.54 eV off on average (8% of the insulator's calculated gap), mostly too low. That missed our marks, but beat predicting no change between like cases. Against 36 measured valence offsets at insulators, HSE06 was 0.73 eV off on average (36% of their size), mostly too low. That missed our marks, but beat predicting no change between like cases. HSE06's isotropic hyperfine couplings were a median of 22% from 9 measured ones. That missed our marks, but beat predicting no change between like cases. For amorphous HfO₂ on amorphous SiO₂, the HSE06 barrier for holes from amorphous HfO₂ into amorphous SiO₂, as a mean over its interfaces, is 0.37 eV (36%) under the median of 2 laboratories' measurements."], "members": [{"member": "at a depth of -0.3 Å (O71, which was bonded to one Hf and one Si)", "note": "At mid-gap HSE06 has the charge +2 when bare, and +1 with the passivant. In HSE06's charge +3 the passivant has left the vacancy's neighbours, and bonds only to O91. That charge's energies and levels are those of the open vacancy with the passivant beside it. In HSE06's charge +2 the passivant has left the vacancy's neighbours, and bonds only to O100. That charge's energies and levels are those of the open vacancy with the passivant beside it. With the passivant: In HSE06 these atoms have left their sites in the clean stack, by up to 1.7 Å: in charge +3, O209; in charge +2, O100 and Si131. The energies and levels of such a charge include that rearrangement.", "HSE06": 2.81, "HISS": 2.78, "r²SCAN": 3.19}, {"member": "at a depth of 0.8 Å (O83, which was bonded to two Si and one Hf)", "note": "At mid-gap HSE06 has the charge 0 when bare, and +1 with the passivant. In HSE06's charge +3 the passivant has left the vacancy's neighbours, and bonds only to O58. That charge's energies and levels are those of the open vacancy with the passivant beside it. In HSE06's charge +2 the passivant has left the vacancy's neighbours, and bonds only to O161. That charge's energies and levels are those of the open vacancy with the passivant beside it. In HSE06's charge +1 the passivant has left the vacancy's neighbours, and bonds only to O161. That charge's energies and levels are those of the open vacancy with the passivant beside it. Bare: In r²SCAN charge +2 lies 1.95 eV lower, by its relaxation alone, once the defect has moved to a site nearby, which isn't counted here. Bare: In r²SCAN charge −2 lies 1.04 eV lower, by its relaxation alone, once the defect has moved to a site nearby, which isn't counted here. Bare: In charge −2 the atoms ended in different forms in HSE06 and r²SCAN, so part of their difference is one of structure. Bare: In HSE06's charge −2 the stack has rebonded well beyond the defect, and an atom over 5 Å away has moved by over 1 Å. Its energy and levels include that rearrangement. Bare: In HSE06 the far atoms' potential fits the model of charge −2 poorly, so its correction is less sure. With the passivant: In r²SCAN charge +3 lies 0.63 eV lower, by its relaxation alone, once the defect has moved to a site nearby, which isn't counted here. With the passivant: In HSE06 these atoms have left their sites in the clean stack, by up to 1.9 Å: in charge +2, O71; in charge −1, H226, O71 and Si131. The energies and levels of such a charge include that rearrangement. With the passivant: In HSE06's charge −1 the stack has rebonded well beyond the defect, and an atom over 5 Å away has moved by over 1 Å. Its energy and levels include that rearrangement. ", "HSE06": 2.61, "HISS": 2.82, "r²SCAN": 2.41}, {"member": "at a depth of 1.5 Å (O44, which was bonded to one Hf and one Si)", "note": "At mid-gap HSE06 has the charge +2 when bare, and +1 with the passivant. In HSE06's charge +3 the passivant has left the vacancy's neighbours, and bonds only to O210. That charge's energies and levels are those of the open vacancy with the passivant beside it. In HSE06's charge −1 the passivated vacancy has moved or spread, by the test that the bare one has. Such a charge's energies and levels include that rearrangement. With the passivant: In HSE06 these atoms have left their sites in the clean stack, by up to 1.9 Å: in charge −1, O162, O206 and O207. The energies and levels of such a charge include that rearrangement.", "HSE06": 2.9, "HISS": 2.83, "r²SCAN": 3.22}, {"member": "at a depth of 5.5 Å (O168, which was bonded to two Si)", "note": "At mid-gap HSE06 has the charge 0 when bare, and +1 with the passivant. In HSE06's charge +3 the passivant has left the vacancy's neighbours, and bonds only to O111. That charge's energies and levels are those of the open vacancy with the passivant beside it. In HSE06's charge +2 the passivant has left the vacancy's neighbours, and bonds only to O111. That charge's energies and levels are those of the open vacancy with the passivant beside it. In HSE06's charge −1 the passivant has left the defect's own atoms, and bonds to Si134.", "HSE06": 1.88, "HISS": 2.12, "r²SCAN": 1.76}], "agreement": {"margin": 0.05, "all methods": {"on_each_member's_sign": {"agree": 4, "disagree": 0}, "on_each_pair's_order": {"agree": 3, "disagree": 0, "too_close_to_tell": 3}}, "HISS against HSE06": {"on_each_member's_sign": {"agree": 4, "disagree": 0}, "on_each_pair's_order": {"agree": 3, "disagree": 0, "too_close_to_tell": 3}, "mean_difference": 0.0875, "mean_absolute_difference_as_percent_of_the_mean_size": 5.4, "mean_absolute_difference_in_changes_between_members_as_percent_of_their_mean_size": 35.9}, "r²SCAN against HSE06": {"on_each_member's_sign": {"agree": 4, "disagree": 0}, "on_each_pair's_order": {"agree": 5, "disagree": 0, "too_close_to_tell": 1}, "mean_difference": 0.095, "mean_absolute_difference_as_percent_of_the_mean_size": 10.0, "mean_absolute_difference_in_changes_between_members_as_percent_of_their_mean_size": 66.9}}}, {"quantity": "the energy that passivation takes up, in eV, with atoms exchanged with their elements and the Fermi level at mid-gap in amorphous HfO₂", "methods_and_checks": ["Plane-wave PAW DFT, with waves that fade out about a cutoff of 510 eV and end at 561, the one k-point (¼, ¼, ¼) and 0.01 eV of Gaussian smearing. The meta-GGA r²SCAN and the screened hybrid HSE06 each relaxed all the atoms, at a fixed lattice. The learned potential PET-MAD proposed the forms. Each defect is in its lowest held charge, and a group such as OH is whole unless a note says otherwise. A layer's band edges are calculated apart, in the same functional on a k-mesh, and lined up by the potential at its inner atoms. They are the bulk material's, and lack a thin layer's confinement, though a monolayer's are those of the lone sheet. A crystal's have r²SCAN's shift from spin–orbit coupling, which nothing else has, and a glass's lie in the tails of its bands. Against 10 measured activation energies of H₂'s reaction with dangling bonds and of the H's loss, with zero-point terms, HSE06 was 0.35 eV off on average (16% of their size). That missed our marks, but beat predicting no change between like cases. The others' mean misses were: HISS 0.36 eV (17%), r²SCAN 0.39 eV (18%). At the Si and Ge of a channel, its barriers counted from H₂ in the gas were on average 0.33 eV too low (21%), and its energies to free an H atom 0.48 eV too high (18%). Some of the measured barriers count from H₂ dissolved in the oxide, which could move that first error by 0.1 eV (6%) either way. Those are all in Si, SiGe, SiC or SiO₂, and no other material's, passivant's or step's energy was checked. r²SCAN's anharmonic X–H stretches were on average 2.6% from 12 measured ones, some of them on free surfaces. That failed our check, as it did no better between like cases than predicting no change. Against 10 measured levels of dangling bonds at Si and SiC under SiO₂, HSE06 was 0.58 eV off on average (28% of the gap). That failed our check, as it did no better between like cases than predicting no change. On Si its +1/0 levels were on average 0.31 eV too low (28%), and its 0/−1 levels 0.13 eV too high (12%). On SiC those of a C adatom over a second-layer C, which may not be the measured centre, were 2.01 eV too high (62%). Against 46 measured levels of main-group defects in bulk crystals, placed in the middle of such stacks' channels, HSE06 gave a value for 43, and was 0.13 eV off on average (7% of the gap). That missed our marks, but beat predicting no change between like cases. Against 24 measured levels of transition metals placed likewise, HSE06 was 0.18 eV off on average (13% of the gap). That passed our check. Against 9 measured levels in insulators, which are less surely assigned, HSE06 gave a value for 7, and was 0.54 eV off on average (8% of the insulator's calculated gap), mostly too low. That missed our marks, but beat predicting no change between like cases. Against 36 measured valence offsets at insulators, HSE06 was 0.73 eV off on average (36% of their size), mostly too low. That missed our marks, but beat predicting no change between like cases. HSE06's isotropic hyperfine couplings were a median of 22% from 9 measured ones. That missed our marks, but beat predicting no change between like cases. For amorphous HfO₂ on amorphous SiO₂, the HSE06 barrier for holes from amorphous HfO₂ into amorphous SiO₂, as a mean over its interfaces, is 0.37 eV (36%) under the median of 2 laboratories' measurements."], "members": [{"member": "at a depth of -0.3 Å (O71, which was bonded to one Hf and one Si)", "note": "At mid-gap HSE06 has the charge +2 when bare, and +1 with the passivant. In HSE06's charge +3 the passivant has left the vacancy's neighbours, and bonds only to O91. That charge's energies and levels are those of the open vacancy with the passivant beside it. In HSE06's charge +2 the passivant has left the vacancy's neighbours, and bonds only to O100. That charge's energies and levels are those of the open vacancy with the passivant beside it. With the passivant: In HSE06 these atoms have left their sites in the clean stack, by up to 1.7 Å: in charge +3, O209; in charge +2, O100 and Si131. The energies and levels of such a charge include that rearrangement."}, {"member": "at a depth of 0.8 Å (O83, which was bonded to two Si and one Hf)", "note": "At mid-gap HSE06 has the charge 0 when bare, and +1 with the passivant. In HSE06's charge +3 the passivant has left the vacancy's neighbours, and bonds only to O58. That charge's energies and levels are those of the open vacancy with the passivant beside it. In HSE06's charge +2 the passivant has left the vacancy's neighbours, and bonds only to O161. That charge's energies and levels are those of the open vacancy with the passivant beside it. In HSE06's charge +1 the passivant has left the vacancy's neighbours, and bonds only to O161. That charge's energies and levels are those of the open vacancy with the passivant beside it. Bare: In r²SCAN charge +2 lies 1.95 eV lower, by its relaxation alone, once the defect has moved to a site nearby, which isn't counted here. Bare: In r²SCAN charge −2 lies 1.04 eV lower, by its relaxation alone, once the defect has moved to a site nearby, which isn't counted here. Bare: In charge −2 the atoms ended in different forms in HSE06 and r²SCAN, so part of their difference is one of structure. Bare: In HSE06's charge −2 the stack has rebonded well beyond the defect, and an atom over 5 Å away has moved by over 1 Å. Its energy and levels include that rearrangement. Bare: In HSE06 the far atoms' potential fits the model of charge −2 poorly, so its correction is less sure. With the passivant: In r²SCAN charge +3 lies 0.63 eV lower, by its relaxation alone, once the defect has moved to a site nearby, which isn't counted here. With the passivant: In HSE06 these atoms have left their sites in the clean stack, by up to 1.9 Å: in charge +2, O71; in charge −1, H226, O71 and Si131. The energies and levels of such a charge include that rearrangement. With the passivant: In HSE06's charge −1 the stack has rebonded well beyond the defect, and an atom over 5 Å away has moved by over 1 Å. Its energy and levels include that rearrangement. ", "HSE06": -0.34, "HISS": -0.56, "r²SCAN": -0.08}, {"member": "at a depth of 1.5 Å (O44, which was bonded to one Hf and one Si)", "note": "At mid-gap HSE06 has the charge +2 when bare, and +1 with the passivant. In HSE06's charge +3 the passivant has left the vacancy's neighbours, and bonds only to O210. That charge's energies and levels are those of the open vacancy with the passivant beside it. In HSE06's charge −1 the passivated vacancy has moved or spread, by the test that the bare one has. Such a charge's energies and levels include that rearrangement. With the passivant: In HSE06 these atoms have left their sites in the clean stack, by up to 1.9 Å: in charge −1, O162, O206 and O207. The energies and levels of such a charge include that rearrangement.", "HSE06": -0.64, "HISS": -0.56, "r²SCAN": -0.89}, {"member": "at a depth of 5.5 Å (O168, which was bonded to two Si)", "note": "At mid-gap HSE06 has the charge 0 when bare, and +1 with the passivant. In HSE06's charge +3 the passivant has left the vacancy's neighbours, and bonds only to O111. That charge's energies and levels are those of the open vacancy with the passivant beside it. In HSE06's charge +2 the passivant has left the vacancy's neighbours, and bonds only to O111. That charge's energies and levels are those of the open vacancy with the passivant beside it. In HSE06's charge −1 the passivant has left the defect's own atoms, and bonds to Si134.", "HSE06": 0.38, "HISS": 0.14, "r²SCAN": 0.58}]}, {"quantity": "the level +3/+2 with the passivant, in eV over the valence edge of amorphous HfO₂"}, {"quantity": "the level +3/+1 with the passivant, in eV over the valence edge of amorphous HfO₂"}, {"quantity": "the level +2/+1 with the passivant, in eV over the valence edge of amorphous HfO₂"}, {"quantity": "the level +1/0 with the passivant, in eV over the valence edge of amorphous HfO₂"}, {"quantity": "the level +1/−1 with the passivant, in eV over the valence edge of amorphous HfO₂"}, {"quantity": "the level 0/−1 with the passivant, in eV over the valence edge of amorphous HfO₂"}]}